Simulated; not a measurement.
{"property": "adsorption energy beyond DFT", "adsorbate": "RuCp2", "adsorbate_name": "bis(cyclopentadienyl)ruthenium", "adsorbate_formula": "C10H10Ru", "surface": "bare monoclinic HfO₂(001)", "series": ["Adsorption of compounds of Ru on bare monoclinic HfO₂(001), changing the ligands", "Adsorption of the compounds MCp2 on bare monoclinic HfO₂(001), changing the central atom M", "Adsorption of RuCp2 on bare HfO₂, changing its form and face", "Adsorption of RuCp2 on monoclinic HfO₂(001), changing how the surface is ended"], "definition": "The energy of the slab with one adsorbate, less those of the relaxed clean slab and the free adsorbate, so that a negative one means binding. It has no zero-point, thermal or spin–orbit term.", "slab": "The slab was cut from the bulk crystal, with 4 trilayers, of which the lowest is held. Its back is bare and relaxed. Its cell has 64 O and 32 Hf, and one adsorbate on one side, which is 0.95 per nm².", "structures": "A value beyond DFT is from single points on r²SCAN+rVV10's lattice and structures, and not at its own minimum. The structure with the adsorbate is the lowest found in which it stays whole, from poses that learned potentials proposed. 2 of its C are each bonded to 1 Hf of the surface. Within the slab 1 Hf–O bond opened and 1 Hf–O bond formed.", "methods": {"RPA": "Exact exchange and the RPA's correlation on PBEsol's orbitals, with PAW, cutoffs of 570 eV for the orbitals and 200 eV for the response, and the DFT code's own corrections for that cutoff and for the mesh. It takes the whole slab, without spin, in a cell 26 Å high, with the Γ point, and the free adsorbate in a box. rSE adds renormalised single excitations.", "the functionals": "Plane-wave PAW DFT, with a dipole correction and Gaussian smearing of 0.01 eV, extrapolated to none. r²SCAN+rVV10 relaxed the slabs at a cutoff of 570 eV with the Γ point. rev-vdW-DF2, RPBE-D3, HSE06-D3 and ωB97M-V are self-consistent single points on those structures, at 510 eV (570 for ωB97M-V). D3 is the dftd3 library's, with zero damping for RPBE and Becke–Johnson damping for HSE06. The free adsorbate is in a box, at Γ, relaxed from a conformer that the learned potential OrbMol chose. The DFT code's cutoffs are the middle of a smooth edge, and its single points have its search for lower electronic states. The slab's runs have no spin, and that with the adsorbate was tested for a magnetic state."}, "known_errors": {"beyond DFT": "This sort of face and adsorbate is unchecked against measurements. Against 13 measured energies of small molecules on bare TiO₂, RPA+rSE erred by 0.23 eV (29%) on average, nearly all by binding too strongly, which missed our marks; RPA erred by 0.06 eV (8%) on average, which met our marks; r²SCAN+rVV10 erred by 0.14 eV (18%) in the same cases. rSE can overshoot in bonds to a metal with an empty d shell. In 76 adsorptions on covalent faces, mostly weak ones (with a median of 0.4 eV), correcting a cluster to CCSD(T) moved RPA+rSE by 0.03 eV (6%) on average, and the RPA alone lay 0.09 eV (17%) from the result. In tests of convergence alone, a finer mesh or a higher response cutoff moved the RPA by 0.01 eV (1%) on average.", "the functionals": "Against 25 measured energies of small molecules on bare MgO, TiO₂ and ZnO, r²SCAN+rVV10 passed our check. It missed them by 0.12 eV on average (20% of their mean), always binding too strongly, and changes between like cases by 0.08 eV (23%). The other methods' errors in the energies were 9% in rev-vdW-DF2, 17% in RPBE-D3, 24% in HSE06-D3 and 19% in ωB97M-V. None of those adsorbates had Ru, so this case counts as unchecked. In 76 adsorptions of molecules on silicon and, less often, its oxide and nitride, mostly weak ones, the mean differences from our values corrected to CCSD(T) were 8% (0.05 eV) for r²SCAN+rVV10, 10% for rev-vdW-DF2, 12% for ωB97M-V, 15% for RPBE-D3 and 17% for HSE06-D3. In 70 random cases, two searches that were at least as thorough as this one differed by over 0.05 eV in five (by up to 1.2 eV, or about 50%), and in a sixth only one of them found a minimum with the molecule whole. So a lower structure is missed in a few per cent or more. In 25 cases, 1.3 to 2 times the area moved the energy by 0.02 eV on average (1%), and 0.19 at most. In 27 cases on nine crystalline faces, a slab half as thick again moved it by 0.01 eV on average (1%) and 0.08 at most, but on rutile TiO₂(110) the thickness moved it by up to 0.3 eV (12%)."}, "notes": ["The energies here count from a higher, metastable form."], "adsorption_energy_eV": {"RPA+rSE": -1.25, "RPA": -1.15, "r²SCAN+rVV10": -1.31, "rev-vdW-DF2": -0.96, "RPBE-D3": -0.89, "HSE06-D3": -1.43, "ωB97M-V": -1.26}, "agreement": "All the methods agree on the sign.", "parts_of_RPA+rSE_eV": {"without_correlation": 0.37, "RPA_correlation": -1.52, "single_excitations": -0.1}, "structure": {"about": "In Å, from the slab's nearest atom, with z along the outward normal.", "cell_ang": [[10.179, 0.0, 0.0], [0.0, 10.368, 0.0], [0.0, 0.0, 31.0]], "adsorbate": ["Ru 1.59 3.29 3.57", "C 3.11 3.65 2.04", "C 1.87 4.27 1.67", "C 0.87 3.20 1.54", "C 1.53 1.96 1.85", "C 2.89 2.25 2.15", "H 4.05 4.16 2.15", "H 1.69 5.33 1.58", "H -0.20 3.35 1.39", "H 1.06 0.99 1.81", "H 3.65 1.52 2.39", "C -0.01 3.70 5.00", "C 1.00 4.70 5.13", "C 2.22 4.05 5.50", "C 1.95 2.65 5.60", "C 0.58 2.43 5.29", "H -1.04 3.87 4.71", "H 0.87 5.75 4.96", "H 3.16 4.53 5.68", "H 2.67 1.89 5.87", "H 0.07 1.48 5.28"], "nearest_atoms_of_the_slab": ["O 0.00 0.00 0.00", "O -0.20 5.49 0.05", "Hf 0.96 4.24 -0.84", "O 4.71 2.70 -0.07", "O 5.16 5.48 0.02", "O -2.26 2.74 -0.33", "O 2.45 5.26 -1.54", "Hf -1.08 1.36 -1.12", "O 2.73 7.91 -0.26", "O 0.55 2.51 -1.82", "O 5.29 -0.23 -0.04", "Hf 1.30 -1.16 -0.93", "Hf 6.16 3.88 -0.81", "O 2.59 0.25 -1.48", "Hf 4.42 1.17 -1.22", "Hf 3.95 6.57 -1.09"]}, "run_times": ["the RPA on PBEsol's orbitals, in the DFT code, 2 runs (96 to 117 atoms): 57 to 64 s each on one H200.", "the RPA on PBEsol's orbitals, for the free adsorbate, in the DFT code (21 atoms): 56 s on one H200."]}